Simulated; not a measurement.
{"material": "amorphous Si₆₅La₃₅ oxynitride with 55% N", "nominal_atomic_percent": {"La": 14.4, "N": 32.38, "O": 26.49, "Si": 26.73}, "how_its_cells_were_made": "The learned potential PET-MAD-S 1.6 cooled 6 melts of about 100 atoms (starting temperature 3700 to 4100 K) at 81 to 91 K/ps, with its pressure corrected to DFT's, to 45% of their starting temperature, and then to 300 K in a few ps. VASP, in r²SCAN+rVV10 without spin, then relaxed each glass's atoms and volume at 0 K. Springs kept the hot anions from pairing. So fast a quench leaves more disorder than a real glass has, and the composition may really crystallise or unmix.", "cell": "Number 3 of 6. One cell's values scatter about the glass's.", "atoms_in_the_cell": {"La": 15, "N": 33, "O": 27, "Si": 27}, "structure": {"method": "A learned potential's quench, last relaxed in r²SCAN+rVV10 by our DFT code.", "cubic_cell_side_angstrom": 11.151, "positions_angstrom": {"La": [[0.34, 2.2, 10.24], [0.82, 3.56, 6.66], [7.69, 8.0, 9.9], [0.05, 7.44, 6.21], [4.74, 4.38, 7.2], [3.47, 7.34, 2.33], [8.29, 4.8, 7.86], [7.53, 7.32, 4.82], [3.23, 7.25, 9.24], [8.3, 3.59, 2.01], [0.73, 1.92, 2.88], [0.83, 10.98, 6.52], [9.31, 11.12, 0.71], [5.51, 10.66, 4.71], [6.98, 1.67, 9.59]], "N": [[2.46, 10.13, 2.4], [11.03, 6.76, 1.58], [3.7, 8.53, 4.48], [4.31, 4.54, 1.67], [10.0, 10.88, 4.17], [5.19, 11.12, 2.34], [3.78, 9.48, 9.04], [8.65, 7.61, 1.63], [0.97, 9.25, 8.25], [5.7, 7.24, 1.26], [0.35, 5.4, 5.09], [2.81, 2.96, 10.73], [0.68, 6.82, 9.29], [10.96, 9.39, 1.91], [9.22, 5.33, 3.4], [6.54, 5.33, 3.12], [9.83, 7.94, 4.08], [0.93, 9.11, 4.66], [9.57, 3.34, 5.38], [7.61, 1.21, 4.96], [5.69, 8.55, 6.26], [10.04, 8.72, 10.51], [8.21, 2.32, 7.51], [6.79, 4.78, 0.32], [1.59, 9.27, 10.74], [2.01, 0.56, 8.71], [6.56, 10.25, 8.38], [9.39, 0.96, 9.64], [6.77, 4.0, 5.74], [0.83, 4.26, 2.4], [3.21, 1.92, 2.52], [4.57, 1.08, 9.23], [6.19, 3.78, 8.85]], "O": [[4.48, 3.81, 4.32], [6.14, 6.35, 9.07], [0.71, 0.43, 0.77], [9.22, 6.0, 6.05], [3.08, 2.68, 7.31], [1.77, 3.31, 4.59], [7.73, 9.85, 5.68], [2.67, 11.11, 4.91], [2.2, 5.65, 0.47], [6.75, 8.85, 3.25], [11.06, 4.67, 10.99], [11.01, 1.78, 7.69], [3.32, 0.29, 0.35], [9.51, 0.04, 6.81], [10.1, 2.25, 1.28], [7.52, 1.31, 1.17], [4.26, 5.19, 10.22], [7.25, 9.5, 0.58], [9.18, 6.05, 9.66], [2.61, 5.89, 3.74], [5.9, 2.57, 2.7], [5.29, 1.92, 0.33], [5.22, 6.13, 5.3], [8.1, 8.1, 7.53], [10.76, 4.4, 8.51], [4.27, 0.17, 7.04], [3.44, 6.87, 6.93]], "Si": [[7.99, 2.66, 5.78], [4.39, 7.59, 5.77], [5.85, 4.73, 4.49], [6.99, 8.35, 1.72], [8.75, 11.15, 5.28], [9.71, 6.78, 2.8], [1.23, 10.07, 1.12], [3.39, 1.26, 8.0], [3.86, 1.62, 10.73], [0.34, 8.46, 9.67], [10.67, 9.38, 3.69], [3.57, 0.32, 2.0], [1.46, 4.79, 3.9], [2.18, 10.1, 9.25], [10.73, 5.59, 9.63], [10.17, 8.13, 0.93], [9.46, 1.27, 7.96], [0.68, 5.33, 1.15], [7.0, 9.22, 7.1], [2.44, 9.68, 4.17], [4.91, 10.59, 8.46], [9.84, 4.93, 4.9], [3.35, 4.41, 0.25], [4.31, 3.17, 2.8], [5.96, 4.99, 10.0], [6.0, 1.27, 1.69], [5.89, 5.53, 1.58]]}}, "density": {"method": "The volume that VASP's r²SCAN+rVV10 gave after the learned potential's quench.", "known_error": "It was 4% from the measured density (root mean square) in 45 oxide glasses and dense films.", "g_per_cm3": 4.47}, "thermal_conductivity": {"method": "Calculated by the harmonic theory of Allen and Feldman, in r²SCAN+rVV10 without spin, by our plane-wave PAW DFT code. That relaxed the cell's atoms again at its volume, to 0.003 eV/Å, and found its force constants by perturbation theory, at 500 eV and Γ. They were interpolated to 4×4×4 wavevectors, with the long-ranged forces of the Born charges. A mode's diffusivity sums its couplings to the others by the heat flux, and we gave that sum's delta function a Gaussian's standard deviation of 1.4 meV, which is four spacings of the lower half of the modes. The modes have Bose–Einstein statistics, and the structure is frozen at every temperature. Anharmonicity, the long free paths of sound waves, any electrons' heat and a film's interfaces are left out.", "known_error": "It usually reads low, and it failed its check on films. For about 55 bulk oxide glasses at room temperature, it gave a median 0.8 of the measured value, and 0.65 to 1.1 for eight in ten. About a quarter of those were measured as diffusivities, which we multiplied by our own heat capacities. For 19 oxide and nitride films the median was 0.8 too, but that range was 0.5 to 1.6, and it predicted the changes between one laboratory's films no better than assuming none. In–Zn and In–Ga–Zn oxides read 0.45 to 0.75, and no oxide of Hf or Zr could be checked. Other temperatures are nearly unchecked, and the cold values can be much lower still, as Si₃N₄'s was at 100 K.", "at_300_k_w_per_m_k": 0.708, "along_x_y_and_z_at_300_k_w_per_m_k": [0.729, 0.731, 0.663], "by_temperature_w_per_m_k": {"100 K": 0.335, "150 K": 0.473, "200 K": 0.575, "250 K": 0.651, "300 K": 0.708, "400 K": 0.785, "500 K": 0.831, "600 K": 0.861}}, "dielectric_response": {"method": "Perturbation theory in r²SCAN+rVV10 by our DFT code, on a shifted 2×2×2 mesh, with the ions' part from the harmonic modes at Γ. One soft mode can dominate that part in a cell.", "known_error": "These weren't themselves checked against measurements. In 356 oxide cells both constants were a median 2% above those of a method in VASP, whose static constant erred by about 25% against measured oxides. That one was 1.6 to 1.8 times too high for five of nine films with much La or Zr, and only 0.4 to 0.6 of the four highest measured constants, those of Nb₂O₅, SrTa₂O₆, LaLuO₃ and a bismuth borate.", "electronic_dielectric_constant": 4.16, "static_dielectric_constant": 16.0, "mean_born_charges_e": {"La": 4.05, "N": -2.59, "O": -2.25, "Si": 3.16}}, "run_times": ["r²SCAN+rVV10 relaxation, perturbation theory with a field and Allen–Feldman sums in our DFT code (102 atoms): 490 s on 16 vCPUs (AMD EPYC)."]}